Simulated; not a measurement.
{"formula": "Sc3Fe2Zn", "space_group": "P4/mmm", "property": "relaxed structure and formation energy", "method": {"name": "r²SCAN", "program": "dft", "known_error": "On magnetic metals in our tests, it missed measured formation enthalpies by 0.08 eV per atom and volumes by 2% on average. Its competing phases and elements may have used any of our builds. Put on one zero, their energies agreed within 0.13 meV per atom in nine of ten, but about one magnetic run in fifty ended in another state."}, "notes": ["A learned potential took the relaxation's first steps, and DFT finished it. No distortion of lower symmetry was looked for, except any that an order of spins or orbitals brings, so the crystal may be unstable against one.", "The hull is built from a list of measured and predicted phases of these elements, in the same method. Most of those were relaxed by a learned potential and then loosely by DFT, which in a few left the potential's cell as it was.", "In our tests the cohesive energies of 22 transition metals missed by 0.4 eV per atom on average, and a compound carries its elements' errors in proportion.", "The states at the Fermi level are averaged over about 0.1 eV.", "A label such as Sc1 counts that element's sites, in the structure's order.", "The formation energy is relative to hcp Sc (ferromagnetic in r²SCAN, unlike the real metal; the moments lower that metal by about 40 meV per Sc atom), ferromagnetic bcc Fe and hcp Zn.", "Our list of phases has no other structure of this formula, so none was compared.", "r²SCAN puts the magnetic metals Cr, Fe and Co too low in energy beside many of their compounds, so one that has been made can seem unstable, most of all where that element is among its competing phases. In our tests, the formation energies of CoSb, Co₂P, Zr₂Co, HfCo₂, FeGe, FeSi and Cr₃Si lay about 0.1 to 0.2 eV per atom above measured ones, but those of Pt's alloys with Cr or Fe (CrPt₃, FePt, FePt₃ and Fe₃Pt) lay about as far below.", "r²SCAN can give a metal moments that are too large, or that the real one lacks, and can choose the wrong order."], "caution": "Some of these results are doubtful; see the notes after them.", "structure": {"cell": {"a": 3.348, "c": 9.393}, "sites": [["Sc", "1a", 0, 0, 0], ["Sc", "2g", 0, 0, 0.3201], ["Fe", "2h", 0.5, 0.5, 0.1417], ["Zn", "1d", 0.5, 0.5, 0.5]], "relaxed_in": "r²SCAN", "before_relaxation": {"source": "a calculated one from the Alexandria database", "space_group": "P4/mmm", "cell": {"a": 3.16, "c": 9.86}, "sites": [["Sc", "1a", 0, 0, 0], ["Sc", "2g", 0, 0, 0.3091], ["Fe", "2h", 0.5, 0.5, 0.1612], ["Zn", "1d", 0.5, 0.5, 0.5]]}}, "values": {"formation_energy_eV_per_atom": -0.1, "energy_above_hull_meV_per_atom": 130, "cohesive_energy_eV_per_atom": 3.91, "band_gap_eV": 0.0, "states_at_fermi_level_per_eV_per_atom": 0.6, "unenhanced_sommerfeld_coefficient_mJ_per_K2_per_mol_of_atoms": 1.41, "density_g_per_cm3": 4.92, "volume_Å3_per_atom": 17.55, "magnetic_order": "ferromagnetic", "kind_of_order_is_decided_in_this_method": false, "net_moment_μB_per_formula_unit": 3.05, "dimensions_of_bonding": 3, "is_polar": false, "nearest_neighbours_Å": {"Fe–Fe": 2.66, "Sc–Fe": 2.72, "Sc–Zn": 2.91}, "neighbours": {"Sc1": "8 Fe at 2.72 Å and 6 Sc (2 at 3.01 and 4 at 3.35 Å)", "Sc2": "4 Fe at 2.90 Å, 4 Zn at 2.91 Å and 6 Sc (1 at 3.01, 4 at 3.35 and 1 at 3.38 Å)", "Fe": "1 Fe at 2.66 Å, 8 Sc (4 at 2.72 and 4 at 2.90 Å) and 1 Zn at 3.37 Å [4 more Fe at 3.35 Å]", "Zn": "8 Sc at 2.91 Å, 4 Zn at 3.35 Å and 2 Fe at 3.37 Å"}, "lowest_mixture_of_other_formulas": [{"formula": "ScFe2", "space_group": "Fd-3m", "share_of_atoms": 0.5, "formation_energy_eV_per_atom": -0.164, "structure_is_from": "the Materials Project"}, {"formula": "Sc2Zn", "space_group": "Pnma", "share_of_atoms": 0.5, "formation_energy_eV_per_atom": -0.295, "structure_is_from": "OQMD"}], "energy_above_that_mixture_meV_per_atom": 130}, "notes_on_the_results": {"notes": ["The magnetic order is undecided, since the lowest states are too close to rank with confidence."]}, "run_times": {"relaxation_and_ground_state": ["The learned potential PET-OMat, first guess at the structure, which DFT may not use (6 atoms): 8 s on 4 vCPUs (Intel Xeon).", "r²SCAN single point, 4 runs (spin-polarised): from 14 s (6 atoms, 100 k-points) to 33 s (12 atoms, 243 k-points, light settings) on 4 vCPUs (Intel Xeon), summing to 1.7 min.", "r²SCAN relaxation, 5 runs (spin-polarised): from 5 s (6 atoms, 384 k-points, 4 steps) to 26 s (6 atoms, 392 k-points, 9 steps) on 16 vCPUs, summing to 78 s.", "r²SCAN single point, 12 runs: from 7 s (6 atoms, 432 k-points, light settings) to 35 s (12 atoms, 288 k-points, spin-polarised, light settings) on 4 vCPUs (Intel Xeon), summing to 4.2 min.", "r²SCAN single point, 6 runs (spin-polarised): from 8 s (12 atoms, 288 k-points, light settings) to 22 s (24 atoms, 180 k-points, light settings) on 16 vCPUs, summing to 89 s.", "r²SCAN single point with band energies (6 atoms, 968 k-points, bands at 205 k-points, spin-polarised): 7 s on 16 vCPUs (AMD EPYC).", "Together these used 71 vCPU-minutes."]}}